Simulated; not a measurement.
{"formula": "ZrS2", "space_group": "P-3m1", "property": "relaxed structure and ground state", "method": {"name": "MS2", "program": "VASP 6.6.1", "in_general": "The crystal is relaxed with density functional theory in VASP, a plane-wave PAW code, using MS2, a meta-GGA functional, with spin. DFT starts from a learned potential's guess (PET-MAD or PET-OMat) where that lies near the starting structure, and from the starting structure too where the guess goes far. A few collinear magnetic orders are tried wherever a moment survives, and the relaxation keeps the starting symmetry unless such an order lowers it. All this is at 0 K, for perfectly ordered crystals, without zero-point energy, spin–orbit coupling, a Hubbard U or long-range dispersion forces. VASP gives the energies, forces and stresses, and our own optimiser moves the atoms and the cell, with the stress corrected for the finite cutoff. In our tests, runs on one structure settled in states up to 0.17 eV per atom apart, and volumes were up to 8% too small."}, "values": {"volume_Å3_per_atom": 24.29, "density_g_per_cm3": 3.54, "formation_energy_eV_per_atom": -1.687, "band_gap_eV": 1.38, "least_direct_gap_eV": 2.01, "magnetic_order": "none"}, "structure": {"cell": {"a": 3.677, "c": 6.224}, "sites": [["Zr", "1a", 0, 0, 0], ["S", "2d", "1/3", "2/3", 0.232]], "relaxed_in": "MS2", "starting_structure": "a calculated one from the Materials Project", "before_relaxation": {"space_group": "P-3m1", "cell": {"a": 3.691, "c": 6.041}, "sites": [["Zr", "1a", 0, 0, 0], ["S", "2d", "1/3", "2/3", 0.2379]]}}, "notes_on_the_results": {"notes": ["Relaxed ZrS₂: space group P-3m1, 3 atoms in the primitive cell, 24.29 Å³ per atom, 3.54 g/cm³", "Neighbours: Zr has 6 S at 2.57 Å [ZrS₆ octahedron]. S has 3 Zr at 2.57 Å. The shortest Zr–Zr distance is 3.68 Å.", "The strongest bonds, judged by their lengths, form layers, and the shortest contact between those is S–S at 3.95 Å.", "Formation energy: −1.687 eV per atom, from hcp Zr (space group P6_3/mmc) and orthorhombic S₈ (space group Fddd).", "Magnetism: no moments survive from a start with parallel spins.", "Band gap (MS2): 1.38 eV, indirect, from a point near k = (0.08, 0.08, 0) to L. The least direct gap is 2.01 eV, at Γ. Here k is in the reciprocal axes of the conventional cell."]}, "run_times": {"this_calculation": ["VASP, MS2 single point (3 atoms, 75 k-points, spin-polarised, light settings): 32 s on 4 vCPUs (AMD EPYC).", "The learned potential PET-OMat, finite-difference Hessian to precondition DFT's relaxation, 2 runs (3 atoms): 9 to 10 s each on 4 vCPUs (AMD EPYC).", "VASP, MS2 relaxation, 2 runs (3 atoms): 51 s (75 k-points, 4 steps) and 83 s (320 k-points, 3 steps) on 4 vCPUs.", "VASP, MS2 single point with band energies (3 atoms, 144 k-points, bands at 224 k-points): 2.1 min on 4 vCPUs (AMD EPYC).", "Together these used 21 vCPU-minutes."]}}